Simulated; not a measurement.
{"formula": "TeO2", "space_group": "Pbca", "property": "point defect", "of": {"defect": "interstitial H"}, "method": {"name": "r²SCAN+rVV10 supercell at one k-point, searched from several starting structures in PBEsol, corrected for its size, and set against HSE06's band edges", "program": "VASP 6.6.1, with our DFT code for the band edges and the permittivity, and pydefect 0.10.1 for the correction", "known_error": "Hydrogen's levels were 0.07 eV from measured ones on average in eight semiconductors, though in wide gaps it came out deep where a shallow state is also seen; formation energies were 0.5 eV off for Schottky and Frenkel pairs, nearly all in halides, and a like calculation of neutral oxygen vacancies was 0.8 eV off."}, "notes": ["Charges from +1 to −1 were calculated, in a supercell of 96 atoms whose images lie 11.2 Å apart. There, at one mean-value k-point, away from Γ, VASP relaxed 14 defect structures with PBEsol, and then, with r²SCAN+rVV10, the best at each charge that the defect held. A relaxation stops, often at its first step in the second functional, once it is predicted to gain under 4 meV more in the first or 8 meV in the second, and that gain is counted. One that runs out of steps may have up to 50 meV left. The size correction (after Kumagai and Oba) uses a static permittivity of 8 to 23 by axis.", "Only its likeliest places were calculated, so a lower one may have been missed. Only the nearest neighbours are listed, so longer bonds may be left out. HSE06 often makes so wide a gap too narrow, by a few tenths of an eV or, in the widest, by over 2 eV, so levels may lie further from one edge or both than is given, and one just inside the true gap may be missed. The edges' error also passes into the formation energies of charged states, and of those with a shallow or localised carrier.", "The remaining notes are on the crystal's structure and ground state.", "A real form can lie above another if it is made at high pressure or temperature. DFT can also misrank two forms, as r²SCAN puts rutile above anatase, and hcp Co above bcc.", "The gap in r²SCAN+rVV10 is typically 20 to 30% too narrow, by our tests."], "caution": "Some of these results are doubtful; see the notes after them.", "structure": {"cell": {"a": 5.359, "b": 5.61, "c": 12.159}, "sites": [["Te", "8c", 0.0205, 0.123, 0.1177], ["O", "8c", 0.139, 0.1697, 0.9715], ["O", "8c", 0.2137, 0.0808, 0.6666]], "relaxed_in": "r²SCAN+rVV10", "starting_structure": "a measured one from the Crystallography Open Database"}, "values": {"host_band_gap_eV": 3.29, "stable_charges": [1, -1], "further_charges_may_be_stable": true, "transition_levels": [{"charges": "+1/-1", "above_valence_band_eV": 2.89, "below_conduction_band_eV": 0.41}], "formation_energy_with_fermi_level_at_valence_band_top_eV": {"+1": -1.22, "-1": 4.56}, "formation_energy_with_fermi_level_in_mid_gap_eV": 0.43, "growth_for_these_energies": {"favours_the_defect": "most", "chemical_potentials_from_elements_at_0_K_eV": {"H": -0.77}, "in_equilibrium_with": ["elemental Te", "solid H₂O from the Materials Project"]}}, "ground_state": {"method": "r²SCAN+rVV10", "program": "our DFT code", "energy_above_hull_meV_per_atom": 7, "magnetic_order": "none"}, "notes_on_the_results": {"notes": ["Aligned by the mean electrostatic potential, HSE06's valence-band top lies 0.47 eV below r²SCAN+rVV10's, and its conduction-band bottom 0.28 eV above r²SCAN+rVV10's, whose gap is 2.55 eV with the supercell's settings. These values leave out spin–orbit coupling, which narrows the ground state's gap by 0.07 eV. Unless it is said below, a deep level stays put while those edges move, so its depth changes by that edge's shift.", "The level (+1/−1) takes more than one electron at once, but there the charge 0 lies 0.09 eV higher with its electron self-trapped (and its self-interaction taken out), so near that a negative U isn't shown.", "At a charge of +1, it has 1 O at 1.02 Å. At a charge of −1, it has 1 Te at 1.69 Å and 1 O at 1.98 Å, and one O atom has moved 0.9 Å away from it.", "From H₂ gas at 1000 K and 1 bar, whatever else that would form, H⁺ costs −1.27 eV with the Fermi level at the valence-band top.", "The following capture's numbers are only for information, and aren't settled, since one of its two states is never stable. At a charge of 0 the defect can capture a hole from the valence-band top, which frees 2.98 eV. The atoms then move, by 4.1 amu^½ Å in mass-weighted distance, and give 1.67 eV to phonons, so the emission peaks at 1.30 eV. Of that relaxation, 0.26 eV is the correction for the cell's size, mostly for the ions' polarisation beyond it. The motion and its forces are only those within the cell. By the forces that set off that motion, the phonons' mean energy is 44 meV, and so the Huang–Rhys factor is 38. That makes the band 0.64 eV wide at half its height in the cold, and 0.77 eV at 300 K. The two states' parabolas cross 0.25 eV up, which is the classical barrier to capture without light. Any error in HSE06's gap passes into these energies. This capture is at the level (+1/0), 2.98 eV above the valence-band top and 0.32 eV below the conduction-band bottom. That isn't among the levels above, since the state at a charge of 0 misses being stable by 0.09 eV where it comes nearest. In that state the electron traps itself. 48% of its orbital is on one Te, with 24% in all on two O nearby. The Te's 5 bonds to O, of 1.90 to 2.28 Å, change by between −0.05 and +0.40 Å. Two other bonds of 2.16 to 2.59 Å, each between one O and one Te, shorten by between 0.18 and 0.32 Å.", "With the Fermi level at the valence-band top, the formation energy is 1.76 eV at a charge of 0. By these runs that charge is never stable.", "H₂ and O₂ are taken as no richer than at 1000 K and 1 bar, and all else is at 0 K. Steam and hydrogen's other gaseous compounds are counted only as solids at 0 K, so in a crystal that hydrogen reduces easily the true formation energy is higher. With the Fermi level less than 1.22 eV above the valence-band top its energy is below zero, so it would form until it had pushed the Fermi level back.", "The remaining notes are on the crystal's structure and ground state.", "The crystal lies 7 meV per atom above another structure of this formula, a measured one (COD 1530871) in space group P4_32_12, whose strongest bonds, judged by their lengths, form a three-dimensional network."]}, "run_times": {"this_property": ["Our DFT code, r²SCAN single point, 2 runs (24 atoms): 9 s (24 k-points) and 24 s (100 k-points) on 4 vCPUs (AMD EPYC).", "Our DFT code, r²SCAN single point with band energies (24 atoms, 24 k-points, bands at 70 k-points): 13 s on 16 vCPUs (AMD EPYC).", "Our DFT code, r²SCAN single point with band energies, 2 runs (24 atoms): 12 s (24 k-points, bands at 12 k-points) and 24 s (64 k-points, bands at 4 k-points) on 4 vCPUs (AMD EPYC).", "Our DFT code, HSE06 single point with band energies (24 atoms, 24 k-points, bands at 1 k-point): 91 s on 16 vCPUs (AMD EPYC).", "Our DFT code, r²SCAN DFPT Γ-point phonons, permittivity and Born charges with their ground state (24 atoms, 48 k-points, further k-points of its own for the field's response): 84 s on 16 vCPUs (AMD EPYC).", "pydefect, finite-size charge corrections, 18 runs: 2 to 8 s each on 4 vCPUs (AMD EPYC), summing to 65 s.", "Its runs, timed or not, include those on the perfect crystal, and any on an element, but not those behind its hull of competing phases."]}}